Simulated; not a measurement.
{"formula": "Rb2Tb2ZrS6", "space_group": "C2/m", "property": "relaxed structure and formation energy", "method": {"name": "r²SCAN+rVV10", "program": "our DFT code"}, "notes": ["A learned potential took the relaxation's first steps, and DFT finished it. No distortion of lower symmetry was looked for, except any that an order of spins or orbitals brings, so the crystal may be unstable against one.", "The hull is built from a list of measured and predicted phases of these elements, in the same method. Most of those were relaxed by a learned potential and then loosely by DFT, which in a few left the potential's cell as it was.", "A label such as S1 counts that element's sites, in the structure's order.", "Our list of phases has no other structure of this formula, so none was compared.", "Tb is calculated as trivalent, with its 4f electrons held in the core, so their moment and levels are left out. Its PAW file is pslibrary's, regenerated with an added f projector that was set by agreement with VASP.", "Holding 4f in the core leaves false steps in formation energy from one lanthanide to the next. The energy above the hull mostly cancels these steps. A frozen 4f shell overstates the lanthanides' contraction. In our r²SCAN tests against measured cells, insulators' volumes were typically 2% too large with Pr or Nd and 1 to 2% too small with Dy to Tm, against 0.5% too large with Y, La or Lu.", "The gap in r²SCAN+rVV10 is usually too narrow, but the 4f levels that are left out, above all Pr's and Tb's, can really lie inside a wide gap, and make the real one narrower still."], "values": {"formation_energy_eV_per_atom": -2.086, "energy_above_hull_meV_per_atom": 0, "band_gap_eV": 2.21, "gap_is_direct": false, "least_direct_gap_eV": 2.49, "density_g_per_cm3": 4.15, "volume_Å3_per_atom": 28.12, "magnetic_order_without_4f_moments": "none", "dimensions_of_bonding": 3, "is_polar": false, "nearest_neighbours_Å": {"Zr–S": 2.59, "Tb–S": 2.74, "Rb–S": 3.29}, "neighbours": {"Rb": "6 S (2 at 3.29, 2 at 3.30 and 2 at 3.35 Å)", "Tb": "6 S (4 at 2.74 and 2 at 2.75 Å) [TbS₆ octahedron, angles 82 to 95°]", "Zr": "6 S (2 at 2.59 and 4 at 2.60 Å) [ZrS₆ octahedron]", "S1": "1 Zr at 2.59 Å, 2 Tb at 2.74 Å and 2 Rb at 3.29 Å", "S2": "1 Zr at 2.60 Å, 2 Tb at 2.74 and 2.75 Å and 2 Rb at 3.30 and 3.35 Å"}, "shortest_distances_of_other_pairs_Å": {"Rb–Rb": 3.88, "Tb–Tb": 3.9, "Tb–Zr": 3.91}, "lowest_mixture_of_other_formulas": [{"formula": "Rb3Tb3ZrS8", "space_group": "R-3m", "share_of_atoms": 0.909, "formation_energy_eV_per_atom": -2.109, "structure_is_from": "Alexandria"}, {"formula": "ZrS2", "space_group": "P-3m1", "share_of_atoms": 0.091, "formation_energy_eV_per_atom": -1.796, "structure_is_from": "the Materials Project"}], "energy_above_that_mixture_meV_per_atom": -6}, "structure": {"cell": {"a": 6.813, "b": 11.721, "c": 8.09, "beta": 106.73}, "sites": [["Rb", "4g", 0, 0.1705, 0], ["Tb", "4h", 0, 0.3336, 0.5], ["Zr", "2c", 0, 0, 0.5], ["S", "4i", 0.2506, 0, 0.3123], ["S", "8j", 0.2231, 0.1581, 0.6886]], "relaxed_in": "r²SCAN+rVV10", "before_relaxation": {"source": "a calculated one from the Alexandria database", "space_group": "C2/m", "cell": {"a": 6.872, "b": 11.812, "c": 8.21, "beta": 106.5}, "sites": [["Rb", "4g", 0, 0.1696, 0], ["Tb", "4h", 0, 0.3335, 0.5], ["Zr", "2c", 0, 0, 0.5], ["S", "4i", 0.2516, 0, 0.3147], ["S", "8j", 0.2217, 0.1585, 0.6862]]}}, "notes_on_the_results": {"notes": ["Through its 6 S, Tb shares edges with 3 Tb and 3 Zr. Through its 6 S, Zr shares edges with 6 Tb. That count leaves out Rb.", "The formation energy is relative to bcc Rb, hcp Tb (taken without spin, though weak 5d moments would lower that metal by about 20 meV per atom in r²SCAN with 4f frozen), ω-Zr (lower in r²SCAN+rVV10 than its usual form) and orthorhombic S₈.", "The relaxed crystal is itself among the listed phases, one from Alexandria.", "No moments survive from a start with parallel spins.", "The band gap is indirect, from Γ to the zone-boundary point k = (0, 1, 0). The least direct gap lies at the zone-boundary point k = (0, 1, 0). Here k is in the reciprocal axes of the conventional cell."], "on_the_method": {"known_error": "On compounds with a large volume per atom in our tests, it missed measured formation enthalpies by 0.06 eV per atom and volumes by 1.7% on average. Its competing phases and elements may have used any of our builds. Put on one zero, their energies agreed within 0.13 meV per atom in nine of ten, but about one magnetic run in fifty ended in another state."}}, "run_times": {"relaxation_and_ground_state": ["The learned potential PET-OMat, first guess at the structure, which DFT may not use (11 atoms): 7 s on 4 vCPUs (Intel Xeon).", "Our DFT code, r²SCAN+rVV10 single point (11 atoms, 30 k-points, spin-polarised): 31 s on 4 vCPUs (Intel Xeon).", "Our DFT code, r²SCAN+rVV10 single point (11 atoms, 180 k-points): 11 s on 16 vCPUs (Intel Xeon).", "Our DFT code, r²SCAN+rVV10 relaxation (11 atoms, 30 k-points, 4 steps): 9 s on 16 vCPUs (Intel Xeon).", "Our DFT code, r²SCAN+rVV10 single point with band energies (11 atoms, 30 k-points, bands at 76 k-points): 10 s on 16 vCPUs (Intel Xeon).", "Our DFT code, r²SCAN+rVV10 single point with band energies (11 atoms, 30 k-points, bands at 10 k-points): 14 s on 4 vCPUs (Intel Xeon).", "Together these used 11 vCPU-minutes."]}}